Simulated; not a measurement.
{"formula": "KZnRhF6", "space_group": "Imma", "property": "relaxed structure and formation energy", "method": {"name": "r²SCAN", "program": "dft", "known_error": "On oxides and halides in our tests, it missed measured formation enthalpies by 0.07 eV per atom and volumes by 1% on average. Its competing phases and elements may have used any of our builds. Put on one zero, their energies agreed within 0.13 meV per atom in nine of ten, but about one magnetic run in fifty ended in another state."}, "notes": ["A learned potential took the relaxation's first steps, and DFT finished it. No distortion of lower symmetry was looked for, except any that an order of spins or orbitals brings, so the crystal may be unstable against one.", "The hull is built from a list of measured and predicted phases of these elements, in the same method. Most of those were relaxed by a learned potential and then loosely by DFT, which in a few left the potential's cell as it was.", "In our tests the cohesive energies of 22 transition metals missed by 0.4 eV per atom on average, and a compound carries its elements' errors in proportion.", "A label such as F1 counts that element's sites, in the structure's order.", "The formation energy is relative to bcc K, hcp Zn, fcc Rh and F₂ molecules.", "Our list of phases has no other structure of this formula, so none was compared.", "In our tests on compounds of Rh, Ir, Pd, Pt or Au with oxygen or a halogen, the gap in r²SCAN was typically 30 to 50% narrower than HSE06's, which may itself be too wide."], "structure": {"cell": {"a": 7.199, "b": 7.243, "c": 10.56}, "sites": [["K", "4e", 0, 0.25, 0.5772], ["Zn", "4c", 0.25, 0.25, 0.25], ["Rh", "4a", 0, 0, 0], ["F", "4e", 0, 0.25, 0.3184], ["F", "4e", 0, 0.25, 0.9231], ["F", "16j", 0.2064, 0.0469, 0.119]], "relaxed_in": "r²SCAN", "before_relaxation": {"source": "a calculated one from the Alexandria database", "space_group": "Imma", "cell": {"a": 7.315, "b": 7.364, "c": 10.699}, "sites": [["K", "4e", 0, 0.25, 0.5857], ["Zn", "4c", 0.25, 0.25, 0.25], ["Rh", "4a", 0, 0, 0], ["F", "4e", 0, 0.25, 0.3211], ["F", "4e", 0, 0.25, 0.9242], ["F", "16j", 0.2062, 0.0437, 0.1203]]}}, "values": {"formation_energy_eV_per_atom": -2.365, "energy_above_hull_meV_per_atom": 16, "cohesive_energy_eV_per_atom": 3.81, "band_gap_eV": 1.84, "gap_is_direct": true, "least_direct_gap_eV": 1.84, "density_g_per_cm3": 3.88, "volume_Å3_per_atom": 15.29, "magnetic_order": "none", "dimensions_of_bonding": 3, "is_polar": false, "nearest_neighbours_Å": {"Zn–F": 1.94, "Rh–F": 1.98, "K–F": 2.73}, "neighbours": {"K": "9 F (1 at 2.73, 4 at 3.05 and 4 at 3.30 Å) [3 more F at 3.60 to 3.65 Å]", "Zn": "6 F (2 at 1.94 and 4 at 2.04 Å) [ZnF₆ octahedron, angles 84 to 96°]", "Rh": "6 F at 1.98 Å [RhF₆ octahedron, angles 82 to 98°]", "F1": "2 Zn at 1.94 Å (136° apart) and 1 K at 2.73 Å", "F2": "2 Rh at 1.98 Å (132° apart)", "F3": "1 Rh at 1.98 Å, 1 Zn at 2.04 Å (Rh–F–Zn 132°) and 2 K at 3.05 and 3.30 Å"}, "shortest_distances_of_other_pairs_Å": {"Zn–Zn": 3.6, "Rh–Rh": 3.62, "Zn–Rh": 3.67, "K–Zn": 3.9, "K–K": 3.97}, "lowest_mixture_of_other_formulas": [{"formula": "K5Rh3F14", "space_group": "P4/mnc", "share_of_atoms": 0.489, "formation_energy_eV_per_atom": -2.445, "structure_is_by_analogy": true}, {"formula": "ZnF2", "space_group": "P4_2/mnm", "share_of_atoms": 0.333, "formation_energy_eV_per_atom": -2.591, "structure_is_from": "the Materials Project"}, {"formula": "RhF3", "space_group": "R-3c", "share_of_atoms": 0.178, "formation_energy_eV_per_atom": -1.811, "structure_is_from": "the Materials Project"}], "energy_above_that_mixture_meV_per_atom": 16}, "notes_on_the_results": {"notes": ["Through its 6 F, Zn shares corners with 2 Zn (Zn–F–Zn 136°) and 4 Rh. Through its 6 F, Rh shares corners with 4 Zn and 2 Rh (Rh–F–Rh 132°). That count leaves out K.", "No moments survive from a start with parallel spins.", "The band gap is direct, at Γ."]}, "run_times": {"relaxation_and_ground_state": ["The learned potential PET-MAD, first guess at the structure, which DFT may not use (18 atoms): 9 s on 4 vCPUs (AMD EPYC).", "r²SCAN single point, 2 runs (18 atoms): 22 s (144 k-points) and 32 s (48 k-points, spin-polarised) on 4 vCPUs (Intel Xeon).", "r²SCAN relaxation (18 atoms, 48 k-points, 5 steps): 5 s on 16 vCPUs (AMD EPYC).", "r²SCAN single point with band energies (18 atoms, 48 k-points, bands at 63 k-points): 11 s on 16 vCPUs (Intel Xeon).", "r²SCAN single point with band energies (18 atoms, 48 k-points, bands at 16 k-points): 16 s on 4 vCPUs (Intel Xeon).", "Together these used 9.5 vCPU-minutes."]}}